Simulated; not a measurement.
{"formula": "Al2SiTe", "space_group": "I-42d", "property": "Pockels effect", "method": {"name": "r²SCAN perturbation theory for χ⁽²⁾, the Raman tensors and the Born charges, and r²SCAN+rVV10 finite displacements for the vibrations at Γ, in a clamped cell at 0 K and at low optical frequency", "program": "The DFT code, with our own scripts for combining those by Veithen, Gonze and Ghosez's formula", "known_error": "In our tests on three crystals whose gaps in r²SCAN are under 1.5 eV, CdSe's r was 0.9 times the measured one, GaAs's 1.4 times, and CuCl's had the wrong sign."}, "notes": ["r is in Voigt's notation, with x, y and z along a, b and c. Symmetry gives the entries that aren't listed, and all change sign in the inverted crystal.", "Each largest value is over all polarisations of the light and directions of the field. The field's sense, which isn't given, is the one that makes r positive, and its parts' signs follow that.", "A field E changes the refractive index n by −n³rE/2.", "The values leave out spin–orbit coupling.", "The remaining notes are on the crystal's structure and ground state.", "The gap in r²SCAN+rVV10 is typically 20 to 30% too narrow, by our tests.", "With spin–orbit coupling a gap in r²SCAN+rVV10 is usually too narrow, so it needn't be nearer the real one than the gap without."], "structure": {"cell": {"a": 5.941, "c": 11.883}, "sites": [["Al", "8d", 0.2047, 0.25, 0.125], ["Si", "4a", 0, 0, 0], ["Te", "4b", 0, 0, 0.5]], "relaxed_in": "r²SCAN+rVV10", "starting_structure": "a calculated one from the Alexandria database"}, "values": {"largest_r_pm_per_V": 2.66, "largest_n3r_pm_per_V": 80.2, "largest_n3r_over_the_permittivity_along_the_field_pm_per_V": 6.76, "of_the_largest_r": {"light_polarised": "at θ = 56° from z and φ = 45° from x", "field": "at θ = 53° from z and φ = 45° from x", "electrons_part_pm_per_V": 2.97, "ions_part_pm_per_V": -0.31, "clamped_permittivity_along_the_field": 11.9, "vibrations_that_give_most": [{"frequency_cm-1": 372, "part_pm_per_V": -0.13, "kinetic_energy": "63% on Si and 36% on Al"}, {"frequency_cm-1": 450, "part_pm_per_V": -0.11, "kinetic_energy": "51% on Al and 49% on Si"}, {"frequency_cm-1": 473, "part_pm_per_V": -0.09, "kinetic_energy": "50% on Al and 50% on Si"}]}, "r_pm_per_V": {"r63": 2.36, "r41": 2.27}, "electrons_parts_pm_per_V": {"r63": 2.55, "r41": 2.58}, "ions_parts_pm_per_V": {"r63": -0.19, "r41": -0.31}, "refractive_indices_for_light_polarised": {"across c": 3.12, "along c": 3.097}}, "ground_state": {"method": "r²SCAN+rVV10", "program": "dft", "energy_above_hull_meV_per_atom": 41, "magnetic_order": "none"}, "notes_on_the_results": {"notes": ["The electrons' response keeps r²SCAN's own gap, which is about 1.3 eV on its k-mesh, though a mesh can miss the band edges. The cell is clamped, as above its acoustic resonances, so the part that a piezoelectric strain adds is left out.", "The product n³r is largest for about the same light and field as r.", "The ratio of n³r to the clamped permittivity along the field is largest for about the same light and field as r."]}, "run_times": {"this_property": ["r²SCAN DFPT Raman tensors and χ⁽²⁾ with their ground state (8 atoms, 4×4×4 k-mesh, 9×9×9 k-mesh for the density and further k-points of its own for the field's response): 90 s on 16 vCPUs (AMD EPYC).", "r²SCAN+rVV10 finite-difference Γ-point phonons with their ground state (8 atoms, 147 k-points): 76 s on 4 vCPUs (Intel Xeon 6975P-C).", "r²SCAN DFPT permittivity and Born charges with their ground state (8 atoms, 147 k-points, 8×8×8 k-mesh for the density and further k-points of its own for the field's response): 3.1 min on 4 vCPUs (AMD EPYC 7R32).", "Together these used 42 vCPU-minutes."]}}